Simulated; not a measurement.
{"formula": "Zr6PtBi", "space_group": "Pm-3", "property": "relaxed structure and formation energy", "method": {"name": "r²SCAN", "program": "our DFT code", "known_error": "On alloys and other crystals with few anions or none in our tests, it missed measured formation enthalpies by 0.05 eV per atom and volumes by 1.5% on average. Its competing phases and elements may have used any of our builds. Put on one zero, their energies agreed within 0.13 meV per atom in nine of ten, but about one magnetic run in fifty ended in another state."}, "notes": ["A learned potential took the relaxation's first steps, and DFT finished it. No distortion of lower symmetry was looked for, except any that an order of spins or orbitals brings, so the crystal may be unstable against one.", "The values with spin–orbit coupling rest on a further run, with no atom moved. All the others leave it out. In our tests on six compounds, our DFT code and VASP differed by 0.01 eV per atom on average in the coupling's effect on the formation energy.", "The hull is built from a list of measured and predicted phases of these elements, in the same method. Most of those were relaxed by a learned potential and then loosely by DFT, which in a few left the potential's cell as it was.", "In our tests the cohesive energies of 22 transition metals missed by 0.4 eV per atom on average, and a compound carries its elements' errors in proportion.", "Without spin–orbit coupling, which lowers free atoms of Tl, Pb, Bi and Po, the cohesive energy is too high.", "The states at the Fermi level are averaged over about 0.1 eV.", "The formation energy is relative to ω-Zr (lower in r²SCAN than its usual form), fcc Pt and rhombohedral Bi.", "Our list of phases has no other structure of this formula, so none was compared."], "values": {"formation_energy_eV_per_atom": -0.445, "energy_above_hull_meV_per_atom": 54, "cohesive_energy_eV_per_atom": 5.71, "band_gap_eV": 0.0, "states_at_fermi_level_per_eV_per_atom": 0.56, "unenhanced_sommerfeld_coefficient_mJ_per_K2_per_mol_of_atoms": 1.32, "density_g_per_cm3": 9.2, "volume_Å3_per_atom": 21.46, "magnetic_order": "none", "formation_energy_with_spin_orbit_eV_per_atom": -0.431, "band_gap_with_spin_orbit_eV": 0.0, "states_at_fermi_level_with_spin_orbit_per_eV_per_atom": 0.53, "dimensions_of_bonding": 3, "is_polar": false, "nearest_neighbours_Å": {"Zr–Zr": 2.66, "Zr–Pt": 3.08, "Zr–Bi": 3.13}, "neighbours": {"Zr": "10 Zr (1 at 2.66, 1 at 2.90 and 8 at 3.40 Å), 2 Pt at 3.08 Å and 2 Bi at 3.13 Å", "Pt": "12 Zr at 3.08 Å [distorted icosahedron]", "Bi": "12 Zr at 3.13 Å [icosahedron]"}, "lowest_mixture_of_other_formulas": [{"formula": "Zr6PtBi2", "space_group": "P-62m", "share_of_atoms": 0.562, "formation_energy_eV_per_atom": -0.607, "structure_is_by_analogy": true}, {"formula": "Zr3Pt", "space_group": "I-42m", "share_of_atoms": 0.25, "formation_energy_eV_per_atom": -0.63, "structure_is_from": "our own calculations"}, {"formula": "Zr", "share_of_atoms": 0.188}], "energy_above_that_mixture_meV_per_atom": 54}, "structure": {"cell": {"a": 5.558}, "sites": [["Zr", "6f", 0.239, 0, 0.5], ["Pt", "1a", 0, 0, 0], ["Bi", "1b", 0.5, 0.5, 0.5]], "relaxed_in": "r²SCAN", "before_relaxation": {"source": "a calculated one from the Alexandria database", "space_group": "Pm-3", "cell": {"a": 5.575}, "sites": [["Zr", "6f", 0.2406, 0, 0.5], ["Pt", "1a", 0, 0, 0], ["Bi", "1b", 0.5, 0.5, 0.5]]}}, "notes_on_the_results": {"notes": ["No lower state came from starting with parallel spins."]}, "run_times": {"relaxation_and_ground_state": ["The learned potential PET-MAD, first guess at the structure, which DFT may not use (8 atoms): 14 s on 4 vCPUs (Intel Xeon).", "Our DFT code, r²SCAN single point, 5 runs (8 atoms): from 7 s (250 k-points, light settings) to 17 s (250 k-points, spin-polarised, light settings) on 4 vCPUs (Intel Xeon), summing to 54 s.", "Our DFT code, r²SCAN relaxation (8 atoms, 250 k-points, 5 steps): 15 s on 4 vCPUs (Intel Xeon).", "Our DFT code, r²SCAN single point with band energies (8 atoms, 250 k-points, bands at 98 k-points): 28 s on 4 vCPUs (Intel Xeon).", "Our DFT code, r²SCAN single point with density of states (8 atoms, 108 k-points, 864-point k-mesh for the density of states): 9 s on 4 vCPUs (AMD EPYC).", "Our DFT code, r²SCAN+SOC single point with density of states (8 atoms, 108 k-points, 864-point k-mesh for the density of states): 34 s on 16 vCPUs (Intel Xeon).", "Together these used 17 vCPU-minutes."]}}